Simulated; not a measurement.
{"formula": "Cu7Ag", "space_group": "P-1", "property": "electric field gradients and quadrupole couplings", "method": {"name": "r²SCAN", "program": "dft", "known_error": "In our tests on 74 crystals, 83 quadrupole couplings of various elements lay typically 10% from the measured ones, and within 25% four times in five, though small ones can be far off."}, "notes": ["The gradients are for atoms at rest. Vzz is the tensor's principal value of largest size. A coupling is the size of eQVzz/h, for the isotope's tabulated quadrupole moment Q (Stone, IAEA, INDC(NDS)-0833, 2021). A site's number counts its element's sites in the structure's order."], "caution": "Some of these results are doubtful; see the notes after them.", "values": {"sites": {"Cu1": {"Vzz_1e21_V_per_m2": 0.36, "asymmetry": 0.25, "Vzz_axis": "at 69° to its shortest bond (to Cu)", "isotope": "63Cu", "quadrupole_coupling_size_MHz": 1.92, "highest_NQR_line_MHz": 0.971}, "Cu2": {"Vzz_1e21_V_per_m2": -0.21, "asymmetry": 0.4, "Vzz_axis": "at 85° to its shortest bond (to Cu)", "isotope": "63Cu", "quadrupole_coupling_size_MHz": 1.09, "highest_NQR_line_MHz": 0.56}, "Cu3": {"Vzz_1e21_V_per_m2": 0.31, "asymmetry": 0.8, "Vzz_axis": "at 77° to its shortest bond (to Cu)", "isotope": "63Cu", "quadrupole_coupling_size_MHz": 1.64, "highest_NQR_line_MHz": 0.9}, "Cu4": {"Vzz_1e21_V_per_m2": -0.36, "asymmetry": 0.84, "Vzz_axis": "at 49° to its shortest bond (to Cu)", "isotope": "63Cu", "quadrupole_coupling_size_MHz": 1.89, "highest_NQR_line_MHz": 1.05}, "Ag": {"Vzz_1e21_V_per_m2": -0.64, "asymmetry": 0.94}}}, "structure": {"cell": {"a": 4.461, "b": 4.467, "c": 5.201, "alpha": 90.28, "beta": 106.65, "gamma": 99.87}, "sites": [["Cu", "1a", 0, 0, 0], ["Cu", "2i", -0.0003, 0.4983, 0.7599], ["Cu", "2i", 0.4892, 0.7496, 0.1175], ["Cu", "2i", 0.4976, 0.7355, 0.6314], ["Ag", "1b", 0, 0, 0.5]], "relaxed_in": "r²SCAN", "starting_structure": "a calculated one from the Open Quantum Materials Database"}, "ground_state": {"method": "r²SCAN", "program": "dft", "energy_above_hull_meV_per_atom": 61, "magnetic_order": "none"}, "notes_on_the_results": {"notes": ["At Cu1, a coarser mesh of k-points changes the gradient by 10%.", "At Cu2, a coarser mesh of k-points changes the gradient by 22%.", "At Cu3, a coarser mesh of k-points changes the gradient by 13%.", "At Cu4, a coarser mesh of k-points changes the gradient by 13%.", "By Löwdin's projections, Cu1's d orbitals hold 9.81 electrons, and dxy + dx²−y² − (dxz + dyz)/2 − dz² is 0.00, with z along the axis of Vzz; Cu3's d orbitals hold 9.81 electrons, and dxy + dx²−y² − (dxz + dyz)/2 − dz² is 0.00, with z along the axis of Vzz; Cu4's d orbitals hold 9.81 electrons, and dxy + dx²−y² − (dxz + dyz)/2 − dz² is 0.00, with z along the axis of Vzz. These counts move charge from anions to cations, so they compare only between sites with like neighbours, and to about 0.03 electron. A positive imbalance makes Vzz more positive, but uneven p orbitals, which aren't counted, often outweigh it.", "At Ag, a coarser mesh of k-points may change the gradient by up to a quarter, or by 0.04 × 10²¹ V/m² where it is small.", "Where the asymmetry is near 1, Vzz's sign and axis say little.", "The remaining notes are on the crystal's structure and ground state.", "Another structure of this formula, one from OQMD in space group Pmmm, lies 10 meV per atom below the crystal."]}, "run_times": {"this_property": ["r²SCAN single point with electric field gradients, 2 runs (8 atoms): 48 s (1,960 k-points) and 87 s (4,320 k-points) on 16 vCPUs (AMD EPYC).", "r²SCAN single point (8 atoms, 968 k-points): 35 s on 16 vCPUs (AMD EPYC).", "Together these used 45 vCPU-minutes."]}}